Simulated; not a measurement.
{"formula": "Ca3Al2N4", "space_group": "P2_1/c", "property": "orbital make-up of the electronic states", "method": {"name": "r²SCAN, with Löwdin's projections of the states", "program": "our DFT code", "known_error": "In our tests on 61 crystals, our DFT code and VASP agreed within 0.05 eV on a centre and 1 point on a share nine times in ten, but another choice of orbitals often changes a share by 10 to 60% of itself, and typically moves a centre by 0.1 eV, or by 0.3 for an early metal's d and 0.7 for a metal's p."}, "notes": ["Our DFT code projects the states on free atoms' orbitals, made orthogonal by Löwdin's method, and our own script averages over energy, so counts and shares are approximate.", "A shell's centre is the mean energy of the middle 80% of its filled states, over all its element's atoms, and its marks are the means around their 10% and 90% points. Its count includes its share of the bonds, so a formally empty shell has one too.", "What a shell has below the lowest energy that is counted, as in the 2s bands of N, O and F, is left out, so its count can be short.", "Energies are from the valence-band top, and states are counted down to −12 eV. A shell may have gaps between its marks, so its centre is a mean and needn't be a level. Weight in a distant band can pull a mark far out, and the centre too.", "The shares of the highest filled and the lowest empty state are means over any states that are degenerate with them. Those within 0.3 eV can differ, since a flatter band nearby can outweigh that state.", "The empty d shell of Ca is projected on for the shares, and not for the counts.", "The d shell of Ca is wide enough to take in part of the neighbours' states, so its weight in the filled states can be too high.", "The remaining notes are on the crystal's structure and ground state.", "The gap in r²SCAN is typically 20 to 30% too narrow, by our tests."], "caution": "Some of these results are doubtful; see the notes after them.", "values": {"filled_shells": {"Al 3p": {"electrons_per_atom": 1.0, "centre_eV": -2.76, "lower_mark_eV": -4.2, "upper_mark_eV": -1.2}, "N 2p": {"electrons_per_atom": 4.7, "centre_eV": -1.61, "lower_mark_eV": -4.1, "upper_mark_eV": -0.3}}, "shares_within_0.3_eV_of_the_valence_band_top_percent": {"N 2p": 85, "Ca 3d": 11, "Al 3p": 1, "the rest": 4}, "shares_within_0.3_eV_of_the_conduction_band_bottom_percent": {"Ca 3d": 23, "N 2p": 7, "Al 3p": 1, "the rest": 68}, "shares_of_the_highest_filled_state_percent": {"N 2p": 87, "Ca 3d": 9, "the rest": 3}, "shares_of_the_lowest_empty_state_percent": {"Ca 3d": 18, "N 2p": 3, "Al 3p": 1, "the rest": 78}}, "structure": {"cell": {"a": 9.542, "b": 5.779, "c": 9.525, "beta": 111.7}, "sites": [["Ca", "4e", 0.0345, 0.1532, 0.1709], ["Ca", "4e", 0.3173, 0.6199, 0.8994], ["Ca", "4e", 0.4493, 0.0954, 0.8154], ["Al", "4e", 0.1192, 0.6107, 0.1086], ["Al", "4e", 0.2414, 0.1428, 0.9886], ["N", "4e", 0.1011, 0.1017, 0.4482], ["N", "4e", 0.1994, 0.011, 0.7981], ["N", "4e", 0.2032, 0.5983, 0.6056], ["N", "4e", 0.4384, 0.2383, 0.5632]], "relaxed_in": "r²SCAN", "starting_structure": "a measured one from the Crystallography Open Database"}, "ground_state": {"method": "r²SCAN", "program": "our DFT code", "energy_above_hull_meV_per_atom": 0, "magnetic_order": "none"}, "notes_on_the_results": {"notes": ["The rest of the states lies in shells that aren't named, such as most elements' outer s, or in no orbital, as between the atoms. At the conduction-band bottom it is so large that the named shells are a poor description. Most metals' empty p shells aren't projected on, so their neighbours' counts and shares take in part of that weight."]}, "run_times": {"this_property": ["Our DFT code, r²SCAN single point with density of states, 2 runs (36 atoms, 45 k-points, 490-point k-mesh for the density of states): 72 to 84 s each on 16 vCPUs (AMD EPYC).", "Of these, the runs added for the analysis of the shells (methods run: r²SCAN) used 19 vCPU-minutes.", "Of these, the runs added for the analysis of the band edges (methods run: r²SCAN) used 22 vCPU-minutes.", "A calculation may also rest on runs that weren't added for it."]}}